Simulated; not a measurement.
{"formula": "ErCd", "space_group": "Pm-3m", "property": "optical response and colour of a metal", "method": {"name": "r²SCAN", "program": "our DFT code", "known_error": "In our tests on 21 metals, its reflectance near 633 nm missed the measured one by 4 percentage points in the median, but by 19 to 28 in copper, TiN and AuAl₂, and in an earlier test by 38 in VN."}, "notes": ["The spectrum is that of independent particles, without local fields or spin–orbit coupling. The free electrons' damping isn't calculated, but taken as 0.1 eV. The transitions between bands are smeared by 0.1 eV, and their lifetimes, which would smooth peaks and dips, are left out.", "A reflectance is a flat surface's at normal incidence, and the colour is that of its mirror reflection in daylight. They and ε are means over polarisations. The film is free-standing and has that mean ε, and the sunlight is AM1.5G. The sphere is far smaller than the wavelength, and a value for a range is a mean over photon energy.", "The 4f electrons of Er are held in the core, so every transition from or to them is missing.", "The lowest plasmon is taken as the first energy at which ε₁ rises through zero with an ε₂ under 2, or under 5 if that zero is sharp. The strongest peak of energy loss can lie far higher. Over 8 eV ε₁ often grazes zero, so the plasmon can be many eV wide, and another zero could have counted. Its energy hasn't been tested against measurement.", "The remaining notes are on the crystal's structure and ground state.", "Er is calculated as trivalent, with its 4f electrons held in the core, so their moment and levels are left out. Its PAW file is pslibrary's, regenerated with an added f projector that was set by agreement with VASP."], "structure": {"cell": {"a": 3.685}, "sites": [["Er", "1a", 0, 0, 0], ["Cd", "1b", 0.5, 0.5, 0.5]], "relaxed_in": "r²SCAN", "starting_structure": "a calculated one from the Materials Project"}, "values": {"unscreened_plasma_energy_of_free_electrons_eV": 4.61, "lowest_plasmon_eV": 12.57, "interband_onset_eV": null, "reflectance_percent": {"450 nm": 49, "550 nm": 49, "633 nm": 51, "650 nm": 51}, "permittivity_at_633_nm": {"ε1": -0.2, "ε2": 17}, "interband_ε2": {"0.5 eV": 4.3, "0.75 eV": 3.9, "1 eV": 15, "1.25 eV": 23, "1.5 eV": 22, "2 eV": 16, "3 eV": 11, "5 eV": 3.9}, "plasmonic_quality_−ε1/ε2_at_633_nm": 0.01, "colour_CIELAB": {"L*": 76, "a*": 2, "b*": 1, "C*": 2}, "sunlight_absorbed_by_an_opaque_piece_percent": 47, "daylight_through_a_10_nm_film_percent": 30, "absorption_of_a_small_sphere_in_water_um2_per_um3": {"400 to 700 nm": 19, "700 to 1350 nm": 6.3}, "mean_interband_ε2_from_800_to_2500_nm": 14}, "ground_state": {"method": "r²SCAN", "program": "our DFT code", "energy_above_hull_meV_per_atom": 0, "magnetic_order_without_4f_moments": "none"}, "notes_on_the_results": {"notes": ["The mean ε₁ first rises through zero at 0.86 eV, but with an ε₂ of 11 that is too damped to count as a plasmon. The lowest zero that is sharp, or has little loss, is the plasmon at 12.57 eV.", "Up to 8 eV, the mean ε₂ of the transitions between bands has local peaks of 23 at 1.3 eV and 7.6 at 6.6 eV. It is already over 1 at 0.3 eV, the lowest energy that is looked at, so no onset is given. A clear window, in which it stays under 1 just above the plasmon, is looked for only where the plasmon lies under 5 eV.", "The absorption of a small sphere of it in water has no strong, clear peak between 0.5 and 5 eV, but rises to 124 μm² per μm³ by 5 eV. The sphere's plasmon needs ε₁ near −3.5 and a small ε₂."]}, "run_times": {"this_property": ["Our DFT code, r²SCAN single point with independent-particle optics (2 atoms, 1,372 k-points, 20 empty bands): 13 s on 4 vCPUs (AMD EPYC)."]}}